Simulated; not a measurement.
{"series": "Guests making the same hops into vacancies of amorphous TaN: hop 4, between sites of Ta", "what_changes": "the guest", "about": "These values are gathered from the members' own records, and the series may have further members that aren't given here. A pair of members is compared in the methods that have both. The methods disagree on it if two put it in opposite orders, each by more than any stated margin, and it's otherwise too close to tell if one is within that margin. Signs are counted likewise. A percentage is null where the mean size is within the margin. Agreement between methods doesn't show that they're right.", "quantities": [{"quantity": "the energy of putting the guest on that site, against both elements, in eV", "methods_and_checks": ["Plane-wave PAW DFT, on paths that a learned potential proposed, in cells of 100 to 120 atoms that learned potentials quenched. The other methods are single points on them, and PBEsol's and RPBE's are scaled to their own volumes. This sort of host hasn't been checked. In metallic glasses, changes between guests in the main method's mean activation over the host's own atom missed those in measured activation energies of diffusion by 105% of their size. Sites differ, and one guest's barriers in one host scatter by a median 60% of their mean."], "members": [{"member": "Li", "r²SCAN": 0.04, "PBEsol": 0.34, "RPBE": -0.16}, {"member": "Be", "r²SCAN": 0.26, "PBEsol": 0.45, "RPBE": 0.02}, {"member": "B", "note": "With no vacancy beside it, the guest slid 1.2 Å off the site.", "r²SCAN": 1.24, "PBEsol": 1.43, "RPBE": 1.02}, {"member": "Na", "r²SCAN": 1.06, "PBEsol": 1.47, "RPBE": 1.02}, {"member": "Mg", "r²SCAN": 0.75, "PBEsol": 0.89, "RPBE": 0.59}, {"member": "Al", "r²SCAN": 0.77, "PBEsol": 0.84}, {"member": "Si", "r²SCAN": 1.38, "PBEsol": 1.21, "RPBE": 1.19}, {"member": "P", "r²SCAN": 1.08, "PBEsol": 1.08, "RPBE": 0.78}, {"member": "K", "r²SCAN": 2.82, "PBEsol": 3.07, "RPBE": 2.94}, {"member": "Ti", "r²SCAN": -1.06, "PBEsol": -1.0, "RPBE": -1.01}, {"member": "Cr"}, {"member": "Mn"}, {"member": "Fe"}, {"member": "Co"}, {"member": "Ni"}, {"member": "Cu", "r²SCAN": 1.51, "PBEsol": 1.62, "RPBE": 1.15}, {"member": "Zn", "note": "The host seems to have settled around this guest, and that gain would count as the guest's."}, {"member": "Ga", "note": "The host seems to have settled around this guest, and that gain would count as the guest's."}, {"member": "Ge", "r²SCAN": 0.88, "PBEsol": 0.77, "RPBE": 0.7}, {"member": "Y", "r²SCAN": -0.52, "PBEsol": -0.48, "RPBE": -0.51}, {"member": "Zr", "r²SCAN": -0.96, "PBEsol": -0.93, "RPBE": -0.93}, {"member": "Nb", "r²SCAN": -0.23, "PBEsol": -0.19, "RPBE": -0.22}, {"member": "Mo", "r²SCAN": 0.77, "PBEsol": 0.74, "RPBE": 0.71}, {"member": "Ru", "r²SCAN": 1.63, "PBEsol": 1.75, "RPBE": 1.58}, {"member": "Rh", "r²SCAN": 0.8, "RPBE": 0.59}, {"member": "Pd", "PBEsol": 1.15, "RPBE": 0.73}, {"member": "Ag", "r²SCAN": 1.67, "PBEsol": 1.59, "RPBE": 1.41}, {"member": "In", "r²SCAN": 2.02, "PBEsol": 1.9, "RPBE": 1.91}, {"member": "Sn", "r²SCAN": 2.12, "PBEsol": 1.93, "RPBE": 1.85}, {"member": "Sb", "r²SCAN": 2.93, "PBEsol": 2.68, "RPBE": 2.51}, {"member": "La", "r²SCAN": 0.78, "PBEsol": 0.78, "RPBE": 0.62}, {"member": "Hf", "r²SCAN": -0.79, "PBEsol": -0.77, "RPBE": -0.73}, {"member": "W", "r²SCAN": 1.3, "PBEsol": 1.17, "RPBE": 1.18}, {"member": "Re", "r²SCAN": 1.78, "PBEsol": 1.74, "RPBE": 1.71}, {"member": "Ir", "r²SCAN": 1.42, "PBEsol": 1.53, "RPBE": 1.12}, {"member": "Pt", "r²SCAN": 1.11, "PBEsol": 1.49, "RPBE": 0.98}, {"member": "Au", "r²SCAN": 1.97, "PBEsol": 1.92, "RPBE": 1.57}, {"member": "Bi", "r²SCAN": 3.84, "PBEsol": 3.56, "RPBE": 3.44}]}, {"quantity": "the guest's binding to the vacancy, positive where they attract, in eV", "methods_and_checks": ["Plane-wave PAW DFT, on paths that a learned potential proposed, in cells of 100 to 120 atoms that learned potentials quenched. The other methods are single points on them, and PBEsol's and RPBE's are scaled to their own volumes. This sort of host hasn't been checked. In metallic glasses, changes between guests in the main method's mean activation over the host's own atom missed those in measured activation energies of diffusion by 105% of their size. Sites differ, and one guest's barriers in one host scatter by a median 60% of their mean."], "members": [{"member": "Li", "r²SCAN": 0.71, "PBEsol": 0.45, "RPBE": 0.62}, {"member": "Be", "note": "Its record lists a doubt.", "r²SCAN": 0.45, "PBEsol": 0.13, "RPBE": 0.41}, {"member": "B", "note": "Its record lists a doubt.", "r²SCAN": 0.86, "RPBE": 1.2}, {"member": "Na", "note": "The pair falls from its start with hardly any barrier, so that is no resting place."}, {"member": "Mg", "r²SCAN": 0.87, "PBEsol": 0.74, "RPBE": 0.74}, {"member": "Al", "r²SCAN": 0.12, "PBEsol": 0.07, "RPBE": 0.12}, {"member": "Si", "r²SCAN": 0.31, "PBEsol": 0.21, "RPBE": 0.38}, {"member": "P", "note": "Its record lists a doubt.", "r²SCAN": 0.23, "PBEsol": -0.07, "RPBE": 0.03}, {"member": "K", "note": "The guest's places with and without the vacancy are 2.2 Å apart, so the difference between two sites would count as binding."}, {"member": "Ti", "r²SCAN": 0.05, "PBEsol": 0.05, "RPBE": 0.07}, {"member": "Cr"}, {"member": "Mn"}, {"member": "Fe"}, {"member": "Co"}, {"member": "Ni"}, {"member": "Cu", "note": "The pair falls from its start with hardly any barrier, so that is no resting place."}, {"member": "Zn", "note": "The host seems to have settled around this guest, and that gain would count as the guest's."}, {"member": "Ga", "note": "The host seems to have settled around this guest, and that gain would count as the guest's."}, {"member": "Ge", "note": "Its record lists a doubt.", "r²SCAN": -0.44, "PBEsol": -0.32, "RPBE": -0.24}, {"member": "Y", "note": "Its record lists a doubt.", "r²SCAN": 1.33, "PBEsol": 1.19, "RPBE": 1.22}, {"member": "Zr", "note": "Beside the vacancy the guest led to an arrangement that is lower for the host's own atom too, and that gain would count as binding."}, {"member": "Nb", "r²SCAN": 0.0, "PBEsol": -0.02, "RPBE": 0.01}, {"member": "Mo", "note": "Its record lists a doubt.", "r²SCAN": -0.27, "PBEsol": -0.23, "RPBE": -0.2}, {"member": "Ru", "note": "Its record lists a doubt.", "r²SCAN": 0.05, "PBEsol": -0.08, "RPBE": 0.1}, {"member": "Rh", "note": "The pair falls from its start with hardly any barrier, so that is no resting place."}, {"member": "Pd", "note": "Its record lists a doubt.", "RPBE": 0.49}, {"member": "Ag", "note": "The pair falls from its start with hardly any barrier, so that is no resting place."}, {"member": "In", "note": "Beside the vacancy the guest led to an arrangement that is lower for the host's own atom too, and that gain would count as binding."}, {"member": "Sn", "note": "The guest's places with and without the vacancy are 1.3 Å apart, so the difference between two sites might count as binding."}, {"member": "Sb", "note": "The pair falls from its start with hardly any barrier, so that is no resting place."}, {"member": "La", "note": "Its record lists a doubt.", "r²SCAN": 1.88, "PBEsol": 1.79, "RPBE": 1.73}, {"member": "Hf", "note": "Its record lists a doubt.", "r²SCAN": 0.75, "PBEsol": -0.06, "RPBE": 0.61}, {"member": "W", "note": "Its record lists a doubt.", "r²SCAN": -0.3, "PBEsol": -0.23, "RPBE": -0.23}, {"member": "Re", "note": "Its record lists a doubt.", "r²SCAN": -0.32, "PBEsol": -0.26, "RPBE": -0.25}, {"member": "Ir", "note": "The pair falls from its start with hardly any barrier, so that is no resting place."}, {"member": "Pt", "note": "The guest's places with and without the vacancy are 1.5 Å apart, so the difference between two sites might count as binding."}, {"member": "Au", "note": "The guest's places with and without the vacancy are 1.0 Å apart, so the difference between two sites might count as binding."}, {"member": "Bi", "note": "The guest's places with and without the vacancy are 1.2 Å apart, so the difference between two sites might count as binding."}]}, {"quantity": "the hop's barrier, in eV", "methods_and_checks": ["Plane-wave PAW DFT, on paths that a learned potential proposed, in cells of 100 to 120 atoms that learned potentials quenched. The other methods are single points on them, and PBEsol's and RPBE's are scaled to their own volumes. This sort of host hasn't been checked. In metallic glasses, changes between guests in the main method's mean activation over the host's own atom missed those in measured activation energies of diffusion by 105% of their size. Sites differ, and one guest's barriers in one host scatter by a median 60% of their mean."], "members": [{"member": "Li", "r²SCAN": 0.12, "PBEsol": 0.06, "RPBE": 0.06}, {"member": "Be", "note": "Its record lists a doubt.", "r²SCAN": 1.28, "RPBE": 1.16}, {"member": "B", "note": "Its record lists a doubt.", "r²SCAN": 2.89, "PBEsol": 2.83, "RPBE": 2.75}, {"member": "Na", "note": "The guest hardly rests at its start, as its path rises by under 0.05 eV, on the band or in the single points."}, {"member": "Mg", "r²SCAN": 0.16, "PBEsol": 0.25, "RPBE": 0.08}, {"member": "Al", "r²SCAN": 0.28, "PBEsol": 0.14, "RPBE": 0.36}, {"member": "Si", "r²SCAN": 1.17, "PBEsol": 1.13, "RPBE": 1.18}, {"member": "P", "note": "Its record lists a doubt.", "r²SCAN": 1.59, "PBEsol": 1.03, "RPBE": 1.28}, {"member": "K", "note": "From both sites the guest relaxed to within 1 Å of one place, so it makes no hop between them."}, {"member": "Ti", "r²SCAN": 1.28, "PBEsol": 1.57, "RPBE": 1.22}, {"member": "Cr"}, {"member": "Mn"}, {"member": "Fe"}, {"member": "Co"}, {"member": "Ni"}, {"member": "Cu", "note": "The guest hardly rests at its start, as its path rises by under 0.05 eV, on the band or in the single points."}, {"member": "Zn", "note": "From both sites the guest relaxed to within 1 Å of one place, so it makes no hop between them."}, {"member": "Ga", "note": "Its record lists a doubt.", "r²SCAN": 1.03, "PBEsol": 0.51, "RPBE": 0.89}, {"member": "Ge", "note": "Its record lists a doubt.", "r²SCAN": 0.8, "PBEsol": 0.82}, {"member": "Y", "note": "Its record lists a doubt.", "r²SCAN": 0.12, "PBEsol": 0.31, "RPBE": 0.12}, {"member": "Zr", "note": "Its record lists a doubt.", "r²SCAN": 0.96, "PBEsol": 1.02, "RPBE": 1.02}, {"member": "Nb", "PBEsol": 2.1, "RPBE": 1.86}, {"member": "Mo", "note": "Its record lists a doubt.", "PBEsol": 1.58, "RPBE": 1.1}, {"member": "Ru", "note": "Its record lists a doubt.", "r²SCAN": 0.27, "PBEsol": 0.26, "RPBE": -0.02}, {"member": "Rh", "note": "The guest hardly rests at its start, as its path rises by under 0.05 eV, on the band or in the single points."}, {"member": "Pd", "note": "Its record lists a doubt.", "r²SCAN": 0.38, "PBEsol": 0.31, "RPBE": 0.31}, {"member": "Ag", "note": "The guest hardly rests at its start, as its path rises by under 0.05 eV, on the band or in the single points."}, {"member": "In", "note": "Its record lists a doubt.", "r²SCAN": 0.96, "PBEsol": 0.45, "RPBE": 0.91}, {"member": "Sn", "note": "Its record lists a doubt.", "r²SCAN": 2.64, "PBEsol": 2.49, "RPBE": 2.2}, {"member": "Sb", "note": "The guest hardly rests at its start, as its path rises by under 0.05 eV, on the band or in the single points."}, {"member": "La", "note": "Its record lists a doubt.", "r²SCAN": 0.07, "PBEsol": 0.24, "RPBE": 0.14}, {"member": "Hf", "note": "Its record lists a doubt.", "r²SCAN": 0.97, "PBEsol": 1.01, "RPBE": 0.98}, {"member": "Ta", "r²SCAN": 2.21, "PBEsol": 2.28, "RPBE": 2.02}, {"member": "W", "note": "Its record lists a doubt.", "PBEsol": 2.6, "RPBE": 2.23}, {"member": "Re", "note": "Its record lists a doubt.", "r²SCAN": 0.89, "PBEsol": 1.36, "RPBE": 0.76}, {"member": "Ir", "note": "The guest hardly rests at its start, as its path rises by under 0.05 eV, on the band or in the single points."}, {"member": "Pt", "note": "Its record lists a doubt.", "r²SCAN": 1.19, "PBEsol": 1.06, "RPBE": 1.29}, {"member": "Au", "note": "From both sites the guest relaxed to within 1 Å of one place, so it makes no hop between them."}, {"member": "Bi", "note": "From both sites the guest relaxed to within 1 Å of one place, so it makes no hop between them."}]}, {"quantity": "the energy of forming the vacancy beside the guest and making the hop, over that for the host's own atom, in eV", "methods_and_checks": ["Plane-wave PAW DFT, on paths that a learned potential proposed, in cells of 100 to 120 atoms that learned potentials quenched. The other methods are single points on them, and PBEsol's and RPBE's are scaled to their own volumes. This sort of host hasn't been checked. In metallic glasses, changes between guests in the main method's mean activation over the host's own atom missed those in measured activation energies of diffusion by 105% of their size. Sites differ, and one guest's barriers in one host scatter by a median 60% of their mean."], "members": [{"member": "Li", "r²SCAN": -2.8, "PBEsol": -2.67, "RPBE": -2.58}, {"member": "Be", "note": "Its record lists a doubt.", "r²SCAN": -1.38, "PBEsol": -1.14, "RPBE": -1.27}, {"member": "B", "note": "Its record lists a doubt.", "r²SCAN": -0.19, "RPBE": -0.47}, {"member": "Na", "note": "The guest hardly rests at its start, as its path rises by under 0.05 eV, on the band or in the single points."}, {"member": "Mg", "r²SCAN": -2.92, "PBEsol": -2.76, "RPBE": -2.67}, {"member": "Al", "r²SCAN": -2.05, "PBEsol": -2.2, "RPBE": -1.78}, {"member": "Si", "r²SCAN": -1.35, "PBEsol": -1.36, "RPBE": -1.23}, {"member": "P", "note": "Its record lists a doubt.", "r²SCAN": -0.84, "PBEsol": -1.17, "RPBE": -0.77}, {"member": "K", "note": "From both sites the guest relaxed to within 1 Å of one place, so it makes no hop between them."}, {"member": "Ti", "r²SCAN": -0.99, "PBEsol": -0.76, "RPBE": -0.87}, {"member": "Cr"}, {"member": "Mn"}, {"member": "Fe"}, {"member": "Co"}, {"member": "Ni"}, {"member": "Cu", "note": "The guest hardly rests at its start, as its path rises by under 0.05 eV, on the band or in the single points."}, {"member": "Zn", "note": "From both sites the guest relaxed to within 1 Å of one place, so it makes no hop between them."}, {"member": "Ga", "note": "The host seems to have settled around this guest, and that gain would count as the guest's."}, {"member": "Ge", "note": "Its record lists a doubt.", "r²SCAN": -0.97, "PBEsol": -1.14, "RPBE": -1.21}, {"member": "Y", "note": "Its record lists a doubt.", "r²SCAN": -3.42, "PBEsol": -3.16, "RPBE": -3.12}, {"member": "Zr", "note": "Beside the vacancy the guest led to an arrangement that is lower for the host's own atom too, and that gain would count as binding."}, {"member": "Nb", "PBEsol": -0.16, "RPBE": -0.16}, {"member": "Mo", "note": "Its record lists a doubt.", "PBEsol": -0.47, "RPBE": -0.73}, {"member": "Ru", "note": "Its record lists a doubt.", "r²SCAN": -2.0, "PBEsol": -1.94, "RPBE": -2.13}, {"member": "Rh", "note": "The guest hardly rests at its start, as its path rises by under 0.05 eV, on the band or in the single points."}, {"member": "Pd", "note": "Its record lists a doubt.", "PBEsol": -2.31, "RPBE": -2.2}, {"member": "Ag", "note": "The guest hardly rests at its start, as its path rises by under 0.05 eV, on the band or in the single points."}, {"member": "In", "note": "Beside the vacancy the guest led to an arrangement that is lower for the host's own atom too, and that gain would count as binding."}, {"member": "Sn", "note": "The guest's places with and without the vacancy are 1.3 Å apart, so the difference between two sites might count as binding."}, {"member": "Sb", "note": "The guest hardly rests at its start, as its path rises by under 0.05 eV, on the band or in the single points."}, {"member": "La", "note": "Its record lists a doubt.", "r²SCAN": -4.02, "PBEsol": -3.83, "RPBE": -3.61}, {"member": "Hf", "note": "Its record lists a doubt.", "r²SCAN": -1.99, "PBEsol": -1.2, "RPBE": -1.65}, {"member": "W", "note": "Its record lists a doubt.", "PBEsol": 0.55, "RPBE": 0.44}, {"member": "Re", "note": "Its record lists a doubt.", "r²SCAN": -1.0, "PBEsol": -0.66, "RPBE": -1.01}, {"member": "Ir", "note": "The guest hardly rests at its start, as its path rises by under 0.05 eV, on the band or in the single points."}, {"member": "Pt", "note": "The guest's places with and without the vacancy are 1.5 Å apart, so the difference between two sites might count as binding."}, {"member": "Au", "note": "From both sites the guest relaxed to within 1 Å of one place, so it makes no hop between them."}, {"member": "Bi", "note": "From both sites the guest relaxed to within 1 Å of one place, so it makes no hop between them."}]}]}